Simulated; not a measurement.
{"formula": "VFe4Rh", "space_group": "Cmmm", "property": "orbital make-up of the electronic states", "method": {"name": "r²SCAN, with Löwdin's projections of the states", "program": "our DFT code", "known_error": "In our tests on 61 crystals, our DFT code and VASP agreed within 0.05 eV on a centre and 1 point on a share nine times in ten, but another choice of orbitals often changes a share by 10 to 60% of itself, and typically moves a centre by 0.1 eV, or by 0.3 for an early metal's d and 0.7 for a metal's p."}, "notes": ["Our DFT code projects the states on free atoms' orbitals, made orthogonal by Löwdin's method, and our own script averages over energy, so counts and shares are approximate.", "A shell's centre is the mean energy of the middle 80% of its filled states, over all its element's atoms, and its marks are the means around their 10% and 90% points. Its count includes its share of the bonds, so a formally empty shell has one too.", "Energies are from the Fermi level, and states are counted down to −12 eV, or −17 for V 3d. A shell may have gaps between its marks, so its centre is a mean and needn't be a level. Weight in a distant band can pull a mark far out, and the centre too.", "Densities of states are of both spins, and are converged to about 5%, except beside narrow peaks and in dips. Those at the Fermi level are averaged over about 0.1 eV, so beside a steep edge they take in its tail.", "The rest of the states lies in shells that aren't named, such as most elements' outer s, or in no orbital, as between the atoms. Most metals' empty p shells aren't projected on, so their neighbours' counts and shares take in part of that weight.", "The remaining notes are on the crystal's structure and ground state.", "r²SCAN can give a metal moments that are too large, or that the real one lacks, and can choose the wrong order."], "caution": "The crystal's structure or ground state is in some doubt; see the notes after the results.", "structure": {"cell": {"a": 4.089, "b": 9.058, "c": 4.083}, "sites": [["V", "2a", 0, 0, 0], ["Fe", "4i", 0, 0.3288, 0], ["Fe", "4j", 0, 0.1719, 0.5], ["Rh", "2c", 0.5, 0, 0.5]], "relaxed_in": "r²SCAN", "starting_structure": "a calculated one from the Alexandria database"}, "values": {"filled_shells": {"V 3d": {"electrons_per_atom": 3.9, "centre_eV": -2.45, "lower_mark_eV": -4.6, "upper_mark_eV": -1.0}, "Fe 3d": {"electrons_per_atom": 6.7, "centre_eV": -3.07, "lower_mark_eV": -5.0, "upper_mark_eV": -1.3}, "Rh 4d": {"electrons_per_atom": 8.4, "centre_eV": -3.42, "lower_mark_eV": -5.3, "upper_mark_eV": -1.5}}, "states_at_the_fermi_level_per_eV_per_atom": 0.62, "mean_states_per_eV_per_atom_in_ranges_from_the_fermi_level": {"−1.5 to 0 eV": 0.71, "−0.3 to 0 eV": 0.56, "0 to 0.3 eV": 0.65, "0 to 1.5 eV": 0.96}, "shares_at_the_fermi_level_percent": {"Fe 3d": 55, "V 3d": 17, "Rh 4d": 10, "the rest": 18}, "states_at_the_fermi_level_per_eV_per_atom_of_its_element": {"V 3d": 0.62, "Fe 3d": 0.51, "Rh 4d": 0.35}}, "ground_state": {"method": "r²SCAN", "program": "our DFT code", "energy_above_hull_meV_per_atom": 0, "magnetic_order": "ferrimagnetic"}, "notes_on_the_results": {"notes": ["Within 1.5 eV of the Fermi level the density of states, per eV and atom and averaged over about 0.1 eV, is highest (1.56) at the upper end of that range. Within 1.5 eV of the Fermi level it is lowest (0.32) at −0.45 eV.", "The remaining notes are on the crystal's structure and ground state.", "The ground state leaves out spin–orbit coupling, which is strong on Rh, and can change or remove the moments, and with them the order and any gap."]}, "run_times": {"this_property": ["Our DFT code, r²SCAN single point with density of states (6 atoms, 900 k-points, 5,184-point k-mesh for the density of states, spin-polarised): 48 s on 16 vCPUs (AMD EPYC)."]}}